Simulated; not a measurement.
{"formula": "Sr3Pt2Au2Ge4", "space_group": "Immm", "property": "Bader charges", "method": {"name": "r²SCAN, with Bader's analysis of the density", "program": "our DFT code", "known_error": "In our tests on over 100 crystals, our DFT code's and VASP's mean charges of an element differed by 0.01 e in the median, and by about 0.3 e at most, in perchlorates, where our DFT code's match a calculation with all the electrons."}, "notes": ["Sites are numbered by element in the order of the structure's list, and are given only where an element's atoms differ by 0.05 e or more.", "A Bader charge is not an oxidation state: in a salt it's usually smaller, and in an alloy it also counts how the atoms share the space.", "Our own script averages the atoms' charges, and gives any maximum of the density on a bond between two like atoms of a non-metal or metalloid to those atoms.", "Electrons between the atoms, as in an electride, count as an atom's unless the density has a maximum there.", "The values leave out spin–orbit coupling."], "structure": {"cell": {"a": 4.498, "b": 4.469, "c": 24.913}, "sites": [["Sr", "2a", 0, 0, 0], ["Sr", "4j", 0.5, 0, 0.3512], ["Pt", "4i", 0, 0, 0.2481], ["Au", "4j", 0.5, 0, 0.0991], ["Ge", "4i", 0, 0, 0.4504], ["Ge", "4j", 0.5, 0, 0.2029]], "relaxed_in": "r²SCAN", "starting_structure": "a calculated one from the Open Quantum Materials Database"}, "values": {"mean_charges_e": {"Sr": 1.44, "Pt": -0.91, "Au": -1.04, "Ge": -0.11}, "charges_of_unlike_sites_e": {"Ge1": -0.51, "Ge2": 0.29}, "mean_basin_volumes_Å3": {"Sr": 18.9, "Pt": 23.6, "Au": 30.5, "Ge": 21.4}}, "ground_state": {"method": "r²SCAN", "program": "our DFT code", "energy_above_hull_meV_per_atom": 15, "magnetic_order": "none"}, "run_times": {"this_property": ["Our DFT code, r²SCAN single point with Bader charges (11 atoms, 432 k-points): 18 s on 16 vCPUs (AMD EPYC)."]}}